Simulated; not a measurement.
{"step": "Al(hfac)Cl* → AlCl* + hfac*", "abbreviations": {"hfac": "hexafluoroacetylacetonate, C5HO2F6"}, "face": "θ-CuAl₂(001)", "about": "Part of a network of reactions for the thermal atomic layer deposition of CuAl2 on itself. The slab was cut from the crystal at rev-vdW-DF2's lattice (a = 6.044, c = 4.870 Å), and is 7.1 Å thick, with its lowest 55% of atoms held and Al outermost. In rev-vdW-DF2 it had the lowest surface energy of 29 endings of 9 low-index faces that aren't polar, each in its smallest cell, at chemical potentials midway between those of the film's equilibria with its two neighbouring solids. In rev-vdW-DF2's tests of this slab with Cl, CO and an adatom, a finer k-mesh than the energies' moved an energy of adsorption by up to 0.07 eV (5.8%), a wider cell (where the site was the same) by 0.02 eV (1.8%), and more held layers by 0.10 eV (8.0%), where the percentages are of those energies' mean size. The film is taken to be this form of the crystal, though it may grow in another, or be amorphous.", "method": "Plane-wave PAW DFT in our DFT code. rev-vdW-DF2 made the structures and vibrations, from starts that learned potentials proposed, and r²SCAN+rVV10, optB88-vdW and RPBE are single points on those structures. optB88-vdW is close kin to rev-vdW-DF2, so their agreement shows little, and RPBE has no dispersion, so it binds large fragments too weakly. A star marks what is adsorbed. Each fragment is alone in its cell on a clean face, where a film that grows is crowded and rough. Energies are electronic, with no zero-point energy unless they say so. The slab is Al80Cu30, with its lowest 60 atoms held, in a cell of 1.83 nm² by 25 Å, with a dipole correction. Its k-mesh is 2×2 shifted for structures and 3×3 for energies, which are extrapolated from a Gaussian smearing of 0.2 eV. Each energy had a search for lower electronic states. rev-vdW-DF2's also tested for a magnet, and the other methods have spin only where it found one. Wavenumbers are with the slab held still, so by the reduced mass the stretch of a bond to one of its atoms is too low, by up to about half where that atom is much the lighter. Reactants and products are each at their lowest found, and apart, from runs that aren't among those timed here. Atoms count as bonded within 1.22 times the sum of their covalent radii plus 0.1 Å, and hollows of different stacking aren't told apart.", "search": "The learned potential PET-MAD began 32 scans, and refined the lowest, which it also tried at 24 other places. Another learned potential climbed from 32 copies of the lowest tops. DFT tried 4 of the lowest paths, and a lower one may exist. Moves between sites and conformers are taken to be faster than the step. One calculator jumped between all these structures, which is the likely cause of any warning on its trajectory's energy.", "known_errors": ["Against 15 barriers of small molecules on Ru, Rh, Ir and NiAl, derived from measurements (three are those of functionals that match molecular beams, one of them RPBE), the mean absolute error was 0.41 eV (46% of the mean size) in rev-vdW-DF2, 0.50 (55%) in r²SCAN+rVV10, 0.35 (39%) in optB88-vdW and 0.16 (18%) in RPBE. On average rev-vdW-DF2 put the 7 from the gas 0.56 eV (77%) too low, the 5 splittings on the surface 0.29 eV (31%) too low and the 3 recombinations 0.28 eV (22%) too high. In rev-vdW-DF2, 29 differences between them of over 0.2 eV (0.87 on average) were 58% off, and 86% had the right sign. So rev-vdW-DF2 missed our pass mark (0.2 eV and 25%, with differences under 50% off and 85% right in sign). RPBE met it. Trends between faces are barely tested. No measured case had a halogen, a precursor or a large ligand, or was on Mo or a silicide.", "In all 26 whole reactions that were checked against tabulated enthalpies (of metal halides, carbonyls and RuO₄), all four methods put the way from the gaseous precursor to the film too far uphill, by a mean 1.6 to 1.9 eV a molecule (47% to 57% of the mean size). Their spread doesn't show this error, and how it's shared among the steps is unknown.", "A random 162 steps were searched again on PET-MAD alone, about three times as hard and from another seed. In rev-vdW-DF2 its top was over 0.1 eV lower (about 14% of a typical barrier) in 24, and that much higher in 11. Only 10 of the lower ones were converged saddles that lead to the products, and those were at most 0.5 eV lower.", "As a test of the program alone, VASP made r²SCAN+rVV10 single points on the same structures for 1099 steps of smaller fragments without spin. Its barriers differed from our DFT code's by a mean 0.004 eV (0.6% of their mean size), and by at most 0.03."], "outcome": "The top is a saddle that was converged on DFT's forces, with a negative curvature along its mode. DFT relaxations from its two sides gave the structures before and after it. Those could stop at 0.05 eV/Å, so either may be a shelf and no true minimum. It's the highest point of a path of several stages, not all of which DFT followed. An earlier saddle, 0.03 eV lower in rev-vdW-DF2, changes how the reactants are bound, and this top is from a further search that began beyond it.", "top_above_the_reactants_eV": {"rev-vdW-DF2": 0.81, "r²SCAN+rVV10": 0.89, "optB88-vdW": 0.83, "RPBE": 0.95, "range": "0.14 eV, 16% of their mean size (0.08 eV without RPBE)"}, "reaction_energy_eV": {"rev-vdW-DF2": 0.3, "r²SCAN+rVV10": 0.57, "optB88-vdW": 0.27, "RPBE": 0.45, "range": "0.30 eV, 75% of their mean size (0.30 eV without RPBE)", "signs": "agree"}, "rates": {"about": "By transition-state theory, at kT/h over the highest in free energy of the top and the two sides, with no tunnelling, diffusion or count of equivalent paths. Where two fragments meet, a constant is per site, and is to be multiplied by both coverages. The adsorbate's atoms vibrate harmonically on a rigid slab, with imaginary modes and those under 50 cm⁻¹ raised to that, which understates the entropy of what is loosely bound.", "°C": [200, 300, 400], "forward": {"rev-vdW-DF2_zero_point_change_to_the_top_eV": -0.03, "rev-vdW-DF2_prefactor_over_the_top_at_300_°C_per_s": "6.2e+12", "log10_rate_constant_per_s": {"rev-vdW-DF2": [4.5, 6.0, 7.0], "r²SCAN+rVV10": [3.6, 5.2, 6.4], "optB88-vdW": [4.2, 5.8, 6.9], "RPBE": [3.0, 4.8, 6.0], "range": [1.5, 1.2, 1.0], "range_without_RPBE": [0.9, 0.8, 0.6]}}, "backward": {"rev-vdW-DF2_zero_point_change_to_the_top_eV": 0.04, "rev-vdW-DF2_prefactor_over_the_top_at_300_°C_per_s": "1.6e+13", "log10_rate_constant_per_s": {"rev-vdW-DF2": [7.3, 8.3, 9.1], "r²SCAN+rVV10": [9.3, 10.0, 10.5], "optB88-vdW": [6.7, 7.9, 8.7], "RPBE": [7.5, 8.5, 9.2], "range": [2.6, 2.1, 1.8], "range_without_RPBE": [2.6, 2.1, 1.8]}}}, "in_rev-vdW-DF2": {"apart": {"Al(hfac)Cl*": "Al to 3 Al; O to 1 Al (×2); C to 1 Al", "AlCl*": "Al to 4 Al and 1 Cu; Cl to 1 Al", "hfac*": "O to 2 Al (×2); C to 1 Al (×2); C to 2 Al"}, "along_the_path": {"before": {"eV_against_the_top_on_the_structures_mesh": -0.35, "parting_Al1–O8_Å": 1.87, "bonded": "Al to 3 Al and 1 Cu; O to 2 Al; C to 1 Al; O to 1 Al"}, "top": {"eV_against_the_top_on_the_structures_mesh": 0.0, "parting_Al1–O8_Å": 2.78, "bonded": "Al to 3 Al and 1 Cu; O to 2 Al; C to 1 Al; O to 1 Al"}, "after": {"eV_against_the_top_on_the_structures_mesh": -0.05, "parting_Al1–O8_Å": 3.28, "bonded": "Al to 3 Al and 1 Cu; O to 2 Al (×2); C to 1 Al"}}, "at_the_top": {"bonds_to_the_slab_Å": {"Al1–Cu(s)": [2.57], "Al1–Al(s)": [2.57, 2.6, 3.03], "O3–Al(s)": [1.88, 1.9], "C4–Al(s)": [2.12], "O8–Al(s)": [1.83]}, "own_bonds_Å": {"Al1–Cl2": 2.14, "O3–C4": 1.49, "C4–C5": 1.48, "C5–C7": 1.34, "C7–O8": 1.35, "C7–C9": 1.51, "C9–F10": 1.35, "C9–F11": 1.38, "C9–F12": 1.35, "C4–C13": 1.52, "C13–F14": 1.35, "C13–F15": 1.38, "C13–F16": 1.36}, "bader_charge_e": -2.52, "bader_charges_e": {"Al1": 0.95, "Cl2": -0.81, "O3": -1.41, "C4": -0.09, "C5": -0.03, "C7": 0.58, "O8": -1.37, "C9": 1.71, "F10": -0.62, "F11": -0.64, "F12": -0.63, "C13": 1.69, "F14": -0.62, "F15": -0.67, "F16": -0.64}, "work_function_eV": {"clean": 4.06, "with_it": 4.66}, "d_band_centre_of_the_bonded_atoms_when_clean_eV": -3.83, "largest_move_of_a_slab_atom_Å": 0.41, "wavenumbers_cm-1": "14i 39 41 45 49 55 67 87 102 123 137 153 165 172 194 236 250 286 346 359 362 437 482 484 492 499 520 564 583 624 651 684 722 748 816 828 926 989 1026 1070 1080 1108 1130 1177 1265 1324 1645 3101", "structure_Å": "Al1 0.00 0.00 1.60; Cl2 -1.17 0.45 3.34; O3 -1.81 3.40 1.25; C4 -1.46 4.66 1.96; C5 -0.25 4.55 2.82; H6 -0.16 5.30 3.61; C7 0.72 3.62 2.71; O8 0.77 2.66 1.77; C9 1.91 3.58 3.63; F10 1.99 2.41 4.30; F11 3.08 3.69 2.90; F12 1.92 4.58 4.53; C13 -2.62 4.99 2.88; F14 -2.67 4.25 4.01; F15 -3.84 4.80 2.27; F16 -2.58 6.29 3.27; Cu(s) -0.50 0.52 -0.87; Al(s) 2.09 0.46 0.19; Al(s) -0.43 -2.04 0.04; Al(s) -0.31 2.72 0.29; Al(s) -3.15 3.58 -0.05; Al(s) -1.01 5.89 0.30"}}, "notes": ["Whatever has over nine atoms other than H is in a wider cell than the rest. Each energy is taken against its own cell's clean slab."], "notes_on_the_results": {"doubts": ["hfac* moves an atom of the slab by 0.89 Å, so it doesn't simply lie on the face as that was cut."]}, "run_times": ["a search for a fragment's poses with the learned potential PET-MAD (126 atoms): 1,565 s on 16 vCPUs (AMD EPYC).", "a search for a step's saddles with the learned potential PET-MAD, 2 runs (126 atoms): 2,902 to 2,979 s each on 16 vCPUs (AMD EPYC).", "rev-vdW-DF2 search for a saddle and its ends in our DFT code, with the learned potential PET-MAD choosing the steps, 4 runs (126 atoms): 1,041 to 1,815 s each on 16 vCPUs (AMD EPYC).", "rev-vdW-DF2 relaxation of a slab in our DFT code (110 atoms): 31 s on 16 vCPUs (AMD EPYC).", "rev-vdW-DF2 single point on a slab in our DFT code, with a search for lower electronic states, 3 runs (110 to 126 atoms): 31 to 269 s each on 16 vCPUs (AMD EPYC).", "r²SCAN+rVV10 single point on a slab in our DFT code, with a search for lower electronic states, 2 runs (110 to 126 atoms): 165 to 233 s each on 16 vCPUs (AMD EPYC).", "optB88-vdW single point on a slab in our DFT code, with a search for lower electronic states, 2 runs (110 to 126 atoms): 66 to 98 s each on 16 vCPUs (AMD EPYC).", "RPBE single point on a slab in our DFT code, with a search for lower electronic states, 2 runs (110 to 126 atoms): 41 to 132 s each on 16 vCPUs (AMD EPYC, Intel Xeon).", "searches for saddles and their ends with a learned potential, and not DFT (126 atoms): 46 s on one shared H100.", "rev-vdW-DF2 force constants of an adsorbate by finite differences in our DFT code, 3 runs (126 atoms): 901 to 1,931 s each on 16 vCPUs (AMD EPYC)."]}